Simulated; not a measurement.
{"material": "NiSi on GaN(0001)", "family": "contacts to nitride semiconductors", "design": {"semiconductor": "GaN", "face": "(0001)", "contact": "NiSi"}, "name": "NiSi on GaN(0001)", "semiconductor": "GaN", "semiconductor_face": "(0001)", "contact": "NiSi", "contact_structure": "MnP type", "contact_space_group": "Pnma", "spin": "none, so any magnetic order is left out", "terminating_element": null, "segregated_element": null, "method": "Periodic cells of alternating semiconductor and contact, each with two interfaces and its own orientation of the contact, which takes the strain. The learned potential PET-MAD chose each cell's endings and arrangement. Our DFT code then relaxed all but the semiconductor's middle in r²SCAN (with that build's own PAW datasets, at 510 eV). That build's own runs of the bulk crystals set its energies and levels against tables of the crystals' lattices, energies of formation and HSE06 band edges. Those tables and the comparison with measurements were made beforehand, with older builds of our DFT code. A barrier joins r²SCAN's Fermi level to the bulk's HSE06 band edges through the electrostatic potential in that middle, with spin–orbit coupling in the valence edge. It is the named face's, and the interface energy is the mean of that face's and the opposite one's. The interface energy is against the bulk semiconductor and the strained contact, whose strain energy is the learned potential's, at the chemical potentials given, which are in the middle of any range that is left free, and against the pure element for any added atoms. That with no reservoir has each cell at the potentials that favour it least, of those that the two crystals allow. A relaxation has settled once its forces are under 0.12 eV/Å and the next step promises under 0.03 eV, or once they are under 0.35 eV/Å and two steps have gained under 0.03 eV.", "check_against_measurements": {"summary": "This method failed its comparison with measurements on such contacts. Against published electron barriers of 13 contacts on GaN and AlN, it was 1.16 eV off (root mean square), though studies of n-type and p-type layers differ by more than that among themselves. Within one study, the difference between two contacts was 1.00 eV off, which is worse than the 0.42 eV of predicting none. AlGaN₂, BN, most compounds and interface energies are unchecked. That comparison came before the search was made to favour stoichiometric faces, and a rerun of most of its cases was still worse than predicting none. The calculated gaps of GaN and AlN are 3.15 and 5.61 eV, against a measured 3.43 (Liu et al., MRS Proceedings) and 6.02 (Physical Review B 82, 075208, 2010). So these values are this method's, and aren't known to be a real contact's.", "properties": {}}, "notes": ["with one cell, the barrier is that of the arrangement found, and another search could give a different one", "on this polar face the barrier is rough, as the potential's slope in the semiconductor's middle is followed in a straight line to the face", "every interface is clean and at 0 K; the search lets the outer 3 to 4 Å of each crystal mix, which for a reactive metal can take up most or all of the contact, as that may be only 11 Å thick", "the search is short and can miss the lowest arrangement, and the barriers have no image lowering or band bending", "the k-mesh is shifted to leave out the zone's centre, so states at a band's very edge aren't sampled; a negative barrier means that the Fermi level lies in the band, and its size is rough", "VASP supplied the band edges' small steps from the k-mesh to the true extrema, and the spin–orbit shift", "in choosing the cells, any more or less N than a stoichiometric face has was priced at whichever end of the semiconductor's range of chemical potentials favours it least", "the search could add or remove outer atoms, so the element that meets the contact needn't be the one that usually ends this face"], "electron_barrier_eV": 1.25, "hole_barrier_eV": 1.9, "hse06_band_gap_eV": 3.15, "interface_energy_J_per_m2": 1.67, "interface_energy_with_no_reservoir_J_per_m2": 1.78, "values_are": "means over the cells", "cells_without_a_result": 0, "barrier_standard_error_eV": 0.27, "barrier_standard_error_is": "from the 0.27 eV by which such a contact's cells usually scatter", "chemical_potentials_against_the_elements_eV": {"Ga": -0.65, "N": -0.65, "Ni": -0.48, "Si": -0.48}, "cells": [{"contact_face": "(110)", "contact_strains_percent": [4.4, -0.8], "area_angstrom2": 35.2, "formula": "Ga36N36Ni17Si16", "electron_barrier_eV": 1.25, "hole_barrier_eV": 1.9, "interface_energy_J_per_m2": 1.67, "rough_electron_barrier_at_the_opposite_face_eV": 0.17, "k_mesh": [6, 4, 1], "largest_force_eV_per_angstrom": 0.087, "relaxation_settled": true, "thickest_mixed_layer_angstrom": 0.0, "contact_atoms": 33, "contact_atoms_over_3.6_angstrom_from_the_semiconductors": 21, "structure_from_the_learned_potential": {"lattice_angstrom": [[0.0, 5.523, 0.0], [-6.377, -0.0, 0.0], [-2.412, 1.784, 34.991]], "species": ["Si", "Si", "Ni", "Ni", "Si", "Ni", "Ni", "Si", "Si", "Si", "N", "N", "N", "N", "Ga", "Ga", "Ga", "Ga", "N", "N", "N", "N", "Ga", "Ga", "Ga", "Ga", "N", "N", "N", "N", "Ga", "Ga", "Ga", "Ga", "N", "N", "N", "N", "Ga", "Ga", "Ga", "Ga", "N", "N", "N", "N", "Ga", "Ga", "Ga", "Ga", "N", "N", "N", "N", "Ga", "Ga", "Ga", "Ga", "N", "N", "N", "N", "Ga", "Ga", "Ga", "Ga", "N", "N", "N", "N", "Ga", "Ga", "Ga", "Ga", "N", "N", "N", "N", "Ga", "Ga", "Ga", "Ga", "Ni", "Ni", "Ni", "Si", "Si", "Ni", "Ni", "Si", "Si", "Ni", "Ni", "Si", "Si", "Ni", "Ni", "Si", "Si", "Ni", "Ni", "Si", "Si", "Ni", "Ni"], "cartesian_positions_angstrom": [[-1.138, 0.201, -15.198], [-5.082, 1.069, -14.715], [-5.9, 4.279, -14.123], [-2.657, 1.589, -14.021], [-3.707, 3.63, -13.675], [-1.806, 4.779, -13.346], [-5.033, 2.105, -12.692], [-1.081, 2.687, -12.614], [-6.325, 0.255, -12.419], [-3.55, 0.256, -12.389], [-1.518, 2.754, -10.802], [-4.776, 2.739, -10.719], [-3.235, 0.038, -10.666], [-0.014, 0.006, -10.662], [-1.616, 4.59, -10.091], [-3.174, 1.912, -10.061], [-4.81, 4.537, -10.043], [-6.325, 1.866, -9.987], [-1.602, 4.594, -8.145], [-3.166, 1.855, -8.119], [-4.788, 4.596, -8.106], [0.002, 1.841, -8.07], [-3.188, 0.006, -7.473], [-0.008, 5.513, -7.454], [-4.768, 2.76, -7.44], [-1.59, 2.769, -7.438], [-3.187, 0.002, -5.528], [-4.777, 2.76, -5.507], [-0.003, -0.004, -5.517], [-1.593, 2.765, -5.507], [-4.78, 4.604, -4.863], [0.003, 1.84, -4.861], [-1.596, 4.606, -4.858], [-3.185, 1.839, -4.859], [-4.783, 4.602, -2.917], [-0.0, 1.841, -2.917], [-1.594, 4.602, -2.917], [-3.188, 1.841, -2.917], [-3.188, -0.0, -2.277], [-4.783, 2.761, -2.277], [0.0, 0.0, -2.277], [-1.594, 2.761, -2.277], [-3.188, -0.0, -0.32], [-4.783, 2.761, -0.32], [0.0, 0.0, -0.32], [-1.594, 2.761, -0.32], [-4.783, 4.602, 0.32], [-0.0, 1.841, 0.32], [-1.594, 4.602, 0.32], [-3.188, 1.841, 0.32], [-4.783, 4.602, 2.277], [-0.0, 1.841, 2.277], [-1.594, 4.602, 2.277], [-3.188, 1.841, 2.277], [-3.188, -0.0, 2.917], [-4.783, 2.761, 2.917], [0.0, 0.0, 2.917], [-1.594, 2.761, 2.917], [-3.19, -0.0, 4.876], [-4.783, 2.76, 4.875], [-0.0, -0.0, 4.88], [-1.597, 2.76, 4.875], [-4.781, 4.599, 5.504], [-0.001, 1.844, 5.501], [-1.598, 4.601, 5.5], [-3.19, 1.841, 5.501], [-3.192, 1.845, 7.466], [-1.604, 4.6, 7.465], [-4.777, 4.595, 7.471], [-0.004, 1.843, 7.469], [-0.003, 5.518, 8.062], [-1.6, 2.761, 8.09], [-3.189, 0.014, 8.092], [-4.784, 2.753, 8.1], [-6.369, 5.495, 10.016], [-3.189, 0.026, 10.055], [-4.793, 2.726, 10.088], [-1.603, 2.761, 10.076], [-4.772, 4.584, 10.67], [-1.601, 4.627, 10.667], [-6.371, 1.805, 10.738], [-3.204, 1.824, 10.816], [-1.599, 2.799, 12.396], [-0.623, 0.51, 12.719], [-4.042, 3.425, 12.771], [-4.83, 5.529, 13.097], [-2.3, 4.721, 13.378], [-3.122, 1.309, 13.835], [0.021, 4.061, 14.047], [-0.74, 1.94, 14.382], [-4.652, 2.758, 14.842], [-2.312, 3.368, 15.27], [-5.447, 0.605, 15.303], [-3.101, 0.032, 15.742], [-0.579, 4.648, 16.189], [-1.354, 1.306, 16.619], [-4.58, 4.079, 16.718], [-5.399, 1.89, 17.199], [-2.84, 2.771, 17.475], [-3.652, 0.612, 17.998], [-0.486, 3.372, 18.081], [-1.299, 0.044, 18.57], [-5.143, 4.659, 18.996], [-5.958, 1.311, 19.472], [-2.847, 4.089, 19.322]]}, "structure_relaxed_in_r2scan": {"lattice_angstrom": [[0.0, 5.523, 0.0], [-6.377, 0.0, 0.0], [-2.47, 1.776, 35.023]], "species": ["Si", "Si", "Ni", "Ni", "Si", "Ni", "Ni", "Si", "Si", "Si", "N", "N", "N", "N", "Ga", "Ga", "Ga", "Ga", "N", "N", "N", "N", "Ga", "Ga", "Ga", "Ga", "N", "N", "N", "N", "Ga", "Ga", "Ga", "Ga", "N", "N", "N", "N", "Ga", "Ga", "Ga", "Ga", "N", "N", "N", "N", "Ga", "Ga", "Ga", "Ga", "N", "N", "N", "N", "Ga", "Ga", "Ga", "Ga", "N", "N", "N", "N", "Ga", "Ga", "Ga", "Ga", "N", "N", "N", "N", "Ga", "Ga", "Ga", "Ga", "N", "N", "N", "N", "Ga", "Ga", "Ga", "Ga", "Ni", "Ni", "Ni", "Si", "Si", "Ni", "Ni", "Si", "Si", "Ni", "Ni", "Si", "Si", "Ni", "Ni", "Si", "Si", "Ni", "Ni", "Si", "Si", "Ni", "Ni"], "cartesian_positions_angstrom": [[-1.119, 0.228, -15.225], [-5.05, 1.077, -14.728], [-5.87, 4.336, -14.143], [-2.635, 1.582, -14.018], [-3.707, 3.618, -13.67], [-1.786, 4.757, -13.386], [-5.069, 2.112, -12.695], [-1.107, 2.697, -12.609], [-6.356, 0.27, -12.437], [-3.525, 0.231, -12.407], [-1.521, 2.748, -10.78], [-4.778, 2.741, -10.696], [-3.243, 0.041, -10.661], [-0.02, 0.006, -10.666], [-1.622, 4.59, -10.111], [-3.179, 1.909, -10.066], [-4.817, 4.541, -10.051], [-6.326, 1.863, -9.992], [-1.605, 4.595, -8.146], [-3.17, 1.853, -8.11], [-4.792, 4.598, -8.104], [0.001, 1.838, -8.064], [-3.19, 0.004, -7.48], [-0.013, 5.511, -7.46], [-4.77, 2.759, -7.448], [-1.593, 2.768, -7.447], [-3.188, 0.002, -5.525], [-4.778, 2.761, -5.505], [-0.005, -0.004, -5.514], [-1.594, 2.766, -5.506], [-4.782, 4.604, -4.867], [0.001, 1.841, -4.866], [-1.598, 4.605, -4.862], [-3.186, 1.84, -4.864], [-4.783, 4.602, -2.917], [0.0, 1.841, -2.917], [-1.594, 4.602, -2.917], [-3.188, 1.841, -2.917], [-3.188, 0.0, -2.277], [-4.783, 2.761, -2.277], [0.0, 0.0, -2.277], [-1.594, 2.761, -2.277], [-3.188, 0.0, -0.32], [-4.783, 2.761, -0.32], [0.0, 0.0, -0.32], [-1.594, 2.761, -0.32], [-4.783, 4.602, 0.32], [0.0, 1.841, 0.32], [-1.594, 4.602, 0.32], [-3.188, 1.841, 0.32], [-4.783, 4.602, 2.277], [0.0, 1.841, 2.277], [-1.594, 4.602, 2.277], [-3.188, 1.841, 2.277], [-3.188, 0.0, 2.917], [-4.783, 2.761, 2.917], [0.0, 0.0, 2.917], [-1.594, 2.761, 2.917], [-3.194, 0.002, 4.864], [-4.786, 2.765, 4.864], [0.001, 0.0, 4.867], [-1.598, 2.763, 4.866], [-4.782, 4.602, 5.518], [-0.001, 1.843, 5.505], [-1.599, 4.608, 5.504], [-3.196, 1.844, 5.506], [-3.202, 1.845, 7.453], [-1.605, 4.612, 7.451], [-4.779, 4.598, 7.474], [-0.004, 1.84, 7.454], [-0.007, 5.519, 8.093], [-1.604, 2.765, 8.073], [-3.189, 0.017, 8.116], [-4.793, 2.752, 8.12], [-6.369, 5.495, 10.041], [-3.181, 0.035, 10.071], [-4.814, 2.729, 10.087], [-1.611, 2.771, 10.006], [-4.761, 4.587, 10.697], [-1.601, 4.601, 10.711], [-6.419, 1.824, 10.77], [-3.188, 1.866, 10.814], [-1.634, 2.758, 12.545], [-0.587, 0.541, 12.781], [-4.022, 3.436, 12.828], [-4.83, 5.518, 13.142], [-2.256, 4.737, 13.399], [-3.13, 1.294, 13.902], [0.026, 4.043, 14.05], [-0.721, 1.927, 14.464], [-4.654, 2.764, 14.891], [-2.3, 3.367, 15.302], [-5.413, 0.597, 15.39], [-3.073, 0.01, 15.782], [-0.536, 4.621, 16.199], [-1.334, 1.28, 16.663], [-4.554, 4.073, 16.819], [-5.398, 1.89, 17.25], [-2.812, 2.752, 17.481], [-3.633, 0.615, 18.028], [-0.482, 3.386, 18.13], [-1.294, 0.056, 18.621], [-5.143, 4.676, 19.05], [-5.951, 1.319, 19.515], [-2.858, 4.08, 19.307]]}}], "notes_on_the_results": {"notes": ["the search could add or remove atoms at the chemical potentials given, as if from a reservoir, and the interface energy includes what that gained; had the two crystals been their only source, with pure elements left over, the same cells would give 1.78 J/m², or less if those elements reacted in turn"]}, "run_times": ["structure search with the learned potential PET-MAD, 3 runs (105 to 162 atoms): 340 to 962 s each on 16 vCPUs (AMD EPYC, Intel Xeon).", "r²SCAN relaxation of a contact's cell in our DFT code (105 atoms): 259 s on 16 vCPUs (Intel Xeon).", "r²SCAN single point of a contact's cell in our DFT code (105 atoms): 156 s on 16 vCPUs (Intel Xeon).", "r²SCAN single point of the bulk semiconductor in our DFT code (4 atoms): 3 s on 16 vCPUs (AMD EPYC).", "r²SCAN single points of the bulk references in our DFT code, 3 runs (1 to 8 atoms): 4 to 9 s each on 8 vCPUs (AMD EPYC, Intel Xeon).", "r²SCAN single points of the bulk references in our DFT code, 3 runs (2 to 4 atoms): 4 to 7 s each on 16 vCPUs (AMD EPYC)."]}